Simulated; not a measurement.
{"material": "amorphous In₆₁Hf₂₈W₁₁ oxide", "family": "amorphous oxide semiconductors", "design": {"base": "In", "second": "W", "second_percent": 11, "third": "Hf", "third_percent": 28, "fourth": null, "fourth_percent": 0}, "nominal_atomic_percent": {"Hf": 9.98, "In": 21.75, "O": 64.35, "W": 3.92}, "method": "One cell of this glass, which learned potentials quenched from the melt and DFT then relaxed. One cell's values scatter about the glass's. Springs kept the hot anions from pairing. So fast a quench leaves more disorder than a real glass has, and the composition may really crystallise or unmix. VASP then calculated the cells in r²SCAN+rVV10 at one k-point, without spin. A cell counts as relaxed if no force is over 0.15 eV/Å. A learned potential proposes how the ions follow a strain or a field, and directions in which it slides are pinned. That can leave one cell's modulus a fifth too high. The moduli are Voigt's averages, an upper bound. Neighbours are counted within 1.32 times the cation's usual distance to its three nearest anions, and their means are over the cations. The mean bond length averages each kind of bond's median. The formation energy is from the elements' crystals and molecules, whose runs had their own cutoff and k-meshes, with no correction. The electrons' responses are plain r²SCAN's. The spectrum is of independent electrons on a finer mesh, with the empty bands raised by HSE06's shift. Tauc's line is fitted where α is 30,000 to 200,000 per cm, and no gap is given where it ends well below the cells' lowest transitions. The index is at 633 nm, from ε∞ in a finite field, with that spectrum's dispersion.", "check_against_measurements": {"summary": "Against measurements on dense films and bulk glasses of oxides and oxynitrides, this method's mean error, and its root-mean-square error in a change, were: density 1% low and 5% (45 cases); Young's modulus 18% low and 21% (29 cases); index 1% high and 3% (34 cases); dielectric constant κ 3% low and 37% (76 cases); Tauc gap 13% low and 23% (31 cases, and 1 with no value). Over amorphous materials of all sorts, they were 1% high and 2% for 50 bond lengths, and 1% high and 13% for 53 coordination numbers. No formation energy or thermal conductivity was compared.", "properties": {"density": {"bar": "met", "least_change_taken_as_resolved": "12%"}, "Young's modulus": {"bar": "missed, with an error in a change of 21% (23% among films), against a bar of 11% and 64% for predicting no change", "least_change_taken_as_resolved": "26%"}, "refractive index": {"bar": "missed, with an error in a change of 4.1% among films, against a bar of 3.5% and 19% for predicting no change", "least_change_taken_as_resolved": "7%"}, "dielectric constant κ": {"bar": "missed, with an error in a change of 37% (45% among films), against a bar of 15% and 90% for predicting no change", "least_change_taken_as_resolved": "57%"}, "mean bond length": {"bar": "missed, with an error in a change of 2.7% among films, against a bar of 2% and 22% for predicting no change", "least_change_taken_as_resolved": "4%"}, "mean coordination number": {"bar": "missed, with an error in a change of 13% (15% among films), against a bar of 10% and 69% for predicting no change", "least_change_taken_as_resolved": "17%"}}}, "atoms_in_the_cell": {"Hf": 10, "In": 22, "O": 65, "W": 4}, "density_g_per_cm3": 7.904, "youngs_modulus_gpa": 139.902, "mean_coordination": 6.056, "mean_bond_length_angstrom": 2.132, "formation_energy_ev_per_atom": -2.454, "static_dielectric_constant": 18.001, "refractive_index": 2.129, "tauc_gap_ev": 3.568, "bulk_modulus_gpa": 126.184, "shear_modulus_gpa": 53.186, "electronic_dielectric_constant": 4.336, "hse06_gap_between_levels_at_gamma_ev": 3.303, "failures": [], "structure_from_the_learned_potential": {"cubic_cell_side_angstrom": 10.846, "positions_angstrom": {"Hf": [[10.162, 6.865, 8.959], [2.726, 6.22, 3.855], [7.725, 7.071, 6.201], [5.278, 8.924, 4.347], [2.215, 8.037, 6.616], [9.106, 6.437, 1.121], [0.95, 8.326, 1.202], [1.777, 9.875, 9.419], [4.657, 5.212, 7.352], [4.678, 3.853, 4.479]], "In": [[4.852, 1.319, 10.416], [0.783, 4.52, 0.828], [8.381, 3.9, 4.029], [6.479, 6.602, 9.685], [1.645, 0.995, 0.963], [2.774, 6.525, 9.512], [10.31, 6.365, 4.329], [9.713, 3.87, 6.977], [7.914, 3.852, 10.525], [7.508, 9.571, 10.819], [4.532, 1.232, 6.423], [2.335, 9.675, 3.792], [0.77, 0.596, 6.432], [8.663, 9.028, 3.111], [4.384, 9.134, 0.952], [8.926, 9.52, 7.92], [5.104, 9.267, 7.91], [6.322, 6.248, 2.714], [4.471, 4.398, 0.652], [5.544, 1.091, 2.657], [10.182, 1.339, 9.318], [7.057, 1.704, 8.316]], "O": [[5.682, 8.535, 9.956], [5.267, 0.531, 8.469], [2.676, 8.271, 10.722], [3.451, 2.758, 9.674], [4.573, 2.428, 1.369], [6.398, 7.285, 4.668], [8.621, 10.435, 1.533], [8.279, 0.225, 9.256], [1.275, 6.703, 5.35], [9.462, 0.301, 3.67], [8.656, 5.271, 5.727], [7.644, 7.847, 1.517], [2.621, 1.662, 7.2], [1.213, 7.694, 8.483], [5.107, 7.939, 2.468], [8.759, 2.895, 8.702], [3.789, 7.146, 7.627], [6.443, 5.298, 0.767], [3.469, 8.019, 4.877], [0.277, 2.334, 7.523], [8.411, 5.898, 9.94], [5.914, 10.728, 0.842], [4.093, 5.573, 5.449], [7.468, 1.739, 3.428], [1.422, 9.67, 5.612], [9.931, 2.767, 2.966], [4.182, 5.19, 2.791], [6.426, 4.354, 3.752], [4.727, 10.066, 5.912], [10.784, 4.098, 5.004], [8.651, 5.718, 2.984], [4.604, 1.854, 4.375], [1.223, 10.232, 2.198], [2.254, 7.777, 2.659], [1.435, 1.083, 9.659], [7.027, 10.158, 4.216], [10.588, 5.23, 8.149], [2.608, 5.296, 0.325], [1.111, 1.579, 4.532], [10.232, 7.764, 2.349], [6.19, 2.924, 9.75], [6.771, 1.028, 6.318], [8.791, 8.37, 9.747], [4.675, 5.494, 9.51], [6.502, 6.01, 7.555], [2.563, 3.868, 4.392], [9.566, 4.441, 0.849], [1.529, 2.811, 1.998], [3.251, 10.749, 0.032], [5.072, 3.389, 6.53], [2.617, 4.515, 7.894], [0.088, 10.38, 8.158], [9.286, 10.748, 6.154], [0.939, 5.261, 2.947], [0.305, 9.603, 10.718], [7.008, 8.763, 7.21], [0.825, 3.473, 9.792], [9.421, 7.594, 7.265], [7.812, 2.156, 1.039], [0.111, 6.682, 0.124], [2.998, 9.581, 7.877], [10.349, 1.435, 0.68], [4.214, 10.254, 3.021], [9.027, 7.952, 4.788], [8.767, 2.435, 5.534]], "W": [[2.056, 2.926, 8.58], [8.104, 0.74, 5.072], [9.079, 1.356, 1.997], [0.99, 3.205, 3.819]]}}, "structure_relaxed_by_dft": {"cubic_cell_side_angstrom": 10.854, "positions_angstrom": {"Hf": [[10.176, 6.868, 8.968], [2.748, 6.23, 3.858], [7.738, 7.069, 6.204], [5.288, 8.936, 4.349], [2.218, 8.047, 6.615], [9.102, 6.438, 1.123], [0.957, 8.338, 1.208], [1.775, 9.874, 9.419], [4.653, 5.21, 7.359], [4.681, 3.852, 4.476]], "In": [[4.85, 1.309, 10.416], [0.779, 4.526, 0.814], [8.388, 3.908, 4.045], [6.483, 6.615, 9.687], [1.653, 0.996, 0.953], [2.774, 6.524, 9.515], [10.344, 6.371, 4.314], [9.727, 3.874, 6.986], [7.913, 3.852, 10.531], [7.513, 9.586, 10.83], [4.53, 1.232, 6.427], [2.357, 9.7, 3.805], [0.743, 0.591, 6.432], [8.667, 9.03, 3.124], [4.388, 9.135, 0.948], [8.932, 9.53, 7.932], [5.106, 9.273, 7.916], [6.315, 6.247, 2.706], [4.47, 4.385, 0.632], [5.551, 1.096, 2.656], [10.187, 1.352, 9.339], [7.059, 1.711, 8.313]], "O": [[5.687, 8.548, 9.97], [5.268, 0.529, 8.469], [2.668, 8.269, 10.729], [3.447, 2.762, 9.7], [4.557, 2.417, 1.367], [6.419, 7.298, 4.66], [8.612, 10.447, 1.55], [8.28, 0.234, 9.266], [1.296, 6.701, 5.352], [9.479, 0.309, 3.681], [8.612, 5.255, 5.767], [7.637, 7.845, 1.517], [2.615, 1.67, 7.208], [1.21, 7.716, 8.492], [5.087, 7.93, 2.476], [8.758, 2.904, 8.711], [3.788, 7.151, 7.634], [6.45, 5.295, 0.76], [3.485, 8.021, 4.895], [0.268, 2.33, 7.533], [8.419, 5.9, 9.936], [5.916, 10.738, 0.845], [4.11, 5.577, 5.449], [7.482, 1.727, 3.437], [1.421, 9.681, 5.616], [9.946, 2.769, 2.973], [4.182, 5.182, 2.783], [6.432, 4.352, 3.735], [4.734, 10.077, 5.912], [10.775, 4.146, 4.985], [8.679, 5.715, 2.991], [4.611, 1.854, 4.377], [1.252, 10.25, 2.202], [2.243, 7.797, 2.685], [1.441, 1.083, 9.655], [7.043, 10.154, 4.228], [10.626, 5.236, 8.146], [2.607, 5.293, 0.317], [1.102, 1.602, 4.552], [10.232, 7.777, 2.339], [6.187, 2.92, 9.761], [6.78, 1.024, 6.32], [8.806, 8.38, 9.768], [4.682, 5.498, 9.515], [6.497, 6.025, 7.558], [2.57, 3.876, 4.396], [9.566, 4.447, 0.842], [1.533, 2.822, 1.999], [3.255, 10.742, 0.012], [5.086, 3.39, 6.539], [2.63, 4.514, 7.915], [0.09, 10.38, 8.172], [9.311, 10.756, 6.169], [0.953, 5.266, 2.937], [0.315, 9.643, 10.75], [7.013, 8.772, 7.213], [0.791, 3.455, 9.799], [9.414, 7.589, 7.28], [7.81, 2.164, 1.046], [0.107, 6.694, 0.123], [3.0, 9.594, 7.871], [10.358, 1.438, 0.682], [4.237, 10.256, 3.023], [9.055, 7.948, 4.795], [8.789, 2.434, 5.535]], "W": [[2.048, 2.915, 8.59], [8.119, 0.734, 5.078], [9.085, 1.364, 2.003], [0.987, 3.224, 3.81]]}}, "run_times": ["melt and quench on the learned potential PET-MAD-S 1.6 (with VASP's single points, to correct its pressure), 6 runs (101 atoms): 2,934 to 4,639 s each on 16 vCPUs (AMD EPYC, Intel Xeon).", "r²SCAN+rVV10 relaxation in VASP, 6 runs (101 atoms): 403 to 5,410 s each on 16 vCPUs (AMD EPYC, Intel Xeon).", "r²SCAN response to a field in VASP, 4 runs (101 atoms): 1,855 to 3,343 s each on 16 vCPUs (AMD EPYC, Intel Xeon).", "r²SCAN+rVV10 force constants in VASP, 4 runs (101 atoms): 1,004 to 1,304 s each on 16 vCPUs (AMD EPYC).", "r²SCAN+rVV10 elastic constants in VASP, 6 runs (101 atoms): 1,578 to 2,633 s each on 16 vCPUs (AMD EPYC, Intel Xeon).", "HSE06 levels in VASP, 4 runs (101 atoms): 278 to 521 s each on 16 vCPUs (AMD EPYC, Intel Xeon).", "r²SCAN optical spectrum in VASP, 4 runs (101 atoms): 1,489 to 2,108 s each on 16 vCPUs (AMD EPYC)."]}